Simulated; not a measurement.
{"formula": "Mg6In5Ga", "space_group": "Cmmm", "property": "relaxed structure and formation energy", "method": {"name": "r²SCAN", "program": "dft", "known_error": "On alloys and other crystals with few anions or none in our tests, it missed measured formation enthalpies by 0.05 eV per atom and volumes by 1.5% on average. Its competing phases and elements may have used any of our builds. Put on one zero, their energies agreed within 0.13 meV per atom in nine of ten, but about one magnetic run in fifty ended in another state."}, "notes": ["A learned potential took the relaxation's first steps, and DFT finished it. No distortion of lower symmetry was looked for, except any that an order of spins or orbitals brings, so the crystal may be unstable against one.", "The hull is built from a list of measured and predicted phases of these elements, in the same method. Most of those were relaxed by a learned potential and then loosely by DFT, which in a few left the potential's cell as it was.", "The states at the Fermi level are averaged over about 0.1 eV.", "A label such as Mg1 counts that element's sites, in the structure's order.", "The formation energy is relative to hcp Mg, tetragonal In and α-Ga.", "Our list of phases has no other structure of this formula, so none was compared."], "values": {"formation_energy_eV_per_atom": -0.128, "energy_above_hull_meV_per_atom": 14, "cohesive_energy_eV_per_atom": 2.22, "band_gap_eV": 0.0, "states_at_fermi_level_per_eV_per_atom": 0.37, "unenhanced_sommerfeld_coefficient_mJ_per_K2_per_mol_of_atoms": 0.86, "density_g_per_cm3": 4.97, "volume_Å3_per_atom": 21.99, "magnetic_order": "none", "dimensions_of_bonding": 3, "is_polar": false, "nearest_neighbours_Å": {"Mg–In": 3.05, "Mg–Ga": 3.06}, "neighbours": {"Mg1": "6 In (2 at 3.05 and 4 at 3.18 Å), 2 Ga at 3.07 Å and 4 Mg at 3.16 Å [cuboctahedron]", "Mg2": "1 Ga at 3.06 Å, 7 In at 3.09 to 3.18 Å and 4 Mg (2 at 3.16 and 2 at 3.25 Å) [cuboctahedron]", "In1": "8 Mg (4 at 3.13 and 4 at 3.18 Å) and 4 In at 3.19 Å [cuboctahedron]", "In2": "8 Mg (4 at 3.16 and 4 at 3.18 Å) and 4 In at 3.19 Å [cuboctahedron]", "In3": "8 Mg (2 at 3.05, 4 at 3.09 and 2 at 3.14 Å), 2 Ga at 3.17 Å and 2 In at 3.23 Å [cuboctahedron]", "Ga": "8 Mg (4 at 3.06 and 4 at 3.07 Å) and 4 In at 3.17 Å [cuboctahedron]"}, "lowest_mixture_of_other_formulas": [{"formula": "MgIn", "space_group": "P4/mmm", "share_of_atoms": 0.833, "formation_energy_eV_per_atom": -0.136, "structure_is_from": "the Materials Project"}, {"formula": "MgGa", "space_group": "Cmcm", "share_of_atoms": 0.167, "formation_energy_eV_per_atom": -0.173, "structure_is_by_analogy": true}], "energy_above_that_mixture_meV_per_atom": 14}, "structure": {"cell": {"a": 4.517, "b": 13.541, "c": 8.629}, "sites": [["Mg", "4k", 0, 0, 0.2589], ["Mg", "8n", 0, 0.3364, 0.2558], ["In", "2b", 0.5, 0, 0], ["In", "4i", 0, 0.1668, 0], ["In", "4j", 0, 0.1646, 0.5], ["Ga", "2c", 0.5, 0, 0.5]], "relaxed_in": "r²SCAN", "before_relaxation": {"source": "a calculated one from the Alexandria database", "space_group": "Cmmm", "cell": {"a": 4.622, "b": 13.685, "c": 8.642}, "sites": [["Mg", "4k", 0, 0, 0.2565], ["Mg", "8n", 0, 0.3361, 0.2546], ["In", "2b", 0.5, 0, 0], ["In", "4i", 0, 0.1675, 0], ["In", "4j", 0, 0.1637, 0.5], ["Ga", "2c", 0.5, 0, 0.5]]}}, "notes_on_the_results": {"notes": ["The relaxed crystal is itself among the listed phases, one from Alexandria.", "No moments survive from a start with parallel spins."]}, "run_times": {"relaxation_and_ground_state": ["The learned potential PET-MAD, first guess at the structure, which DFT may not use (12 atoms): 10 s on 4 vCPUs (Intel Xeon).", "r²SCAN single point, 4 runs (12 atoms): from 9 s (120 k-points, light settings) to 23 s (324 k-points) on 4 vCPUs (AMD EPYC), summing to 63 s.", "r²SCAN relaxation, 2 runs (12 atoms): 10 s (144 k-points, 5 steps) and 10 s (324 k-points, 4 steps) on 16 vCPUs (AMD EPYC).", "r²SCAN single point with band energies (12 atoms, 162 k-points, bands at 166 k-points): 11 s on 16 vCPUs (AMD EPYC).", "Together these used 13 vCPU-minutes."]}}